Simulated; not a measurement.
{"formula": "Ti2Fe3Zn", "space_group": "P6_3/mmc", "property": "electric field gradients and quadrupole couplings", "method": {"name": "r²SCAN", "program": "dft", "known_error": "In our tests on 74 crystals, none a known magnet or with a U, 83 quadrupole couplings lay typically 10% from the measured ones, but small ones can be far off, and in four salts with nearly degenerate d orbitals Fe's Mössbauer splittings were mostly 1.6 to 3 times too large."}, "notes": ["The gradients are for atoms at rest. Vzz is the tensor's principal value of largest size. A coupling is the size of eQVzz/h, for the isotope's tabulated quadrupole moment Q (Stone, IAEA, INDC(NDS)-0833, 2021).", "The gradients are those of the magnetic state, whose order, uneven filling of the orbitals or slight distortion can give a site a gradient or an asymmetry that the structure's symmetry forbids. Where it makes a site's atoms differ, the largest is given. An NQR line leaves out the hyperfine field of that order, which would split it.", "The remaining notes are on the crystal's structure and ground state.", "r²SCAN puts the magnetic metals Cr, Fe and Co too low in energy beside many of their compounds, so one that has been made can seem unstable, most of all where that element is among its competing phases.", "r²SCAN can give a metal moments that are too large, or that the real one lacks, and can choose the wrong order."], "caution": "Some of these results are doubtful; see the notes after them.", "values": {"sites": {"Ti": {"Vzz_1e21_V_per_m2": -0.72, "asymmetry": 0.0, "isotope": "49Ti", "quadrupole_coupling_size_MHz": 4.29, "highest_NQR_line_MHz": 0.92}, "Fe": {"Vzz_1e21_V_per_m2": -5.88, "asymmetry": 0.38}, "Zn": {"Vzz_1e21_V_per_m2": -5.09, "asymmetry": 0.0, "Vzz_axis": "along c", "isotope": "67Zn", "quadrupole_coupling_size_MHz": 15.0, "highest_NQR_line_MHz": 4.5}}}, "structure": {"cell": {"a": 4.812, "c": 8.029}, "sites": [["Ti", "4f", "1/3", "2/3", 0.0661], ["Fe", "6h", 0.8289, 0.6578, 0.25], ["Zn", "2a", 0, 0, 0]], "relaxed_in": "r²SCAN", "starting_structure": "a calculated one from the Open Quantum Materials Database"}, "ground_state": {"method": "r²SCAN", "program": "dft", "energy_above_hull_meV_per_atom": 67, "magnetic_order": "ferrimagnetic"}, "notes_on_the_results": {"notes": ["At Ti and Fe, a coarser mesh of k-points may change the gradient by up to a quarter, or by 0.04 × 10²¹ V/m² where it is small."]}, "run_times": {"this_property": ["r²SCAN single point with electric field gradients, 2 runs (12 atoms, spin-polarised): 13 s (600 k-points) and 20 s (1,352 k-points) on 16 vCPUs (AMD EPYC)."]}}